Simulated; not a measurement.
{"formula": "Ni2Co(PO4)2", "space_group": "P2_1", "property": "magnetic ground state among collinear orders", "method": {"name": "r²SCAN+U (U = 2.4 eV on Ni and 2.3 eV on Co)", "program": "dft", "known_error": "On oxides and halides with a U in our tests, it told rightly whether a magnet has a net moment or is an antiferromagnet in 158 of 184, missed measured ordered moments by 0.3 μB on average, and gave an order to 10 of 11 that really have none. Its competing phases and elements may have used one too. Put on one zero, their energies agreed within 0.13 meV per atom in nine of ten, but about one magnetic run in fifty ended in another state."}, "notes": ["The moments are spins alone, and a site's is that within a sphere whose radius is about 0.4 of its atom's shortest bond.", "A label such as Ni1 counts that element's sites, in the structure's order.", "In our tests on oxides, the gap in r²SCAN with a U missed measured ones by 0.5 eV on average, and was about as often too wide as too narrow."], "caution": "Some of these results are doubtful; see the notes after them.", "values": {"magnetic_order": "antiferromagnetic", "kind_of_order_is_decided_in_this_method": true, "net_moment_μB_per_formula_unit": 0.0, "site_moments_μB": {"Ni1": [1.71, -1.71], "Ni2": [1.72, -1.72], "Co": [2.6, -2.6], "O1": [0.03, -0.03], "O2": [0.03, -0.03], "O3": [0.05, -0.05], "O5": [0.06, -0.06]}, "list_of_orders": [{"order": "the ground state's order (spins opposed in all of the Ni1–Ni2 pairs at 3.17 Å, none of the Co–Ni1 pairs at 3.25 Å, none of the Ni1–Ni2 pairs at 3.56 Å, all of the Co–Ni1 pairs at 3.57 Å and all of the Co–Co pairs at 3.68 Å)", "energy_meV_per_magnetic_atom": -5.8}, {"order": "spins opposed in half of the Ni1–Ni2 pairs at 3.17 Å, half of the Co–Ni1 pairs at 3.25 Å, half of the Ni1–Ni2 pairs at 3.56 Å, half of the Co–Ni1 pairs at 3.57 Å and all of the Co–Co pairs at 3.68 Å", "energy_meV_per_magnetic_atom": -5.3}, {"order": "spins opposed in none of the Ni1–Ni2 pairs at 3.17 Å, none of the Co–Ni1 pairs at 3.25 Å, none of the Ni1–Ni2 pairs at 3.56 Å, all of the Co–Ni1 pairs at 3.57 Å and none of the Co–Co pairs at 3.68 Å", "energy_meV_per_magnetic_atom": -5.2}, {"order": "Co opposed to Ni (spins opposed in none of the Ni1–Ni2 pairs at 3.17 Å, all of the Co–Ni1 pairs at 3.25 Å, none of the Ni1–Ni2 pairs at 3.56 Å, all of the Co–Ni1 pairs at 3.57 Å and none of the Co–Co pairs at 3.68 Å)", "energy_meV_per_magnetic_atom": -1.9}, {"order": "parallel spins", "energy_meV_per_magnetic_atom": 0}]}, "structure": {"cell": {"a": 5.884, "b": 4.713, "c": 10.19, "beta": 91.17}, "sites": [["Ni", "2a", -0.0034, 0, 0.2529], ["Ni", "2a", 0.258, 0.5131, 0.4756], ["Co", "2a", 0.2622, 0.9804, 0.9765], ["P", "2a", 0.242, 0.4236, 0.1576], ["P", "2a", 0.25, 0.0773, 0.6531], ["O", "2a", 0.0356, 0.2327, 0.5869], ["O", "2a", 0.0282, 0.2678, 0.0934], ["O", "2a", 0.2244, 0.7464, 0.1515], ["O", "2a", 0.2325, 0.7542, 0.6466], ["O", "2a", 0.2449, 0.3067, 0.2987], ["O", "2a", 0.2476, 0.1913, 0.7945], ["O", "2a", 0.4374, 0.3105, 0.0747], ["O", "2a", 0.4475, 0.1977, 0.5745]], "relaxed_in": "r²SCAN+U (U = 2.4 eV on Ni and 2.3 eV on Co)", "starting_structure": "a calculated one from the Materials Project"}, "ground_state": {"method": "r²SCAN+U", "program": "dft", "energy_above_hull_meV_per_atom": 2}, "notes_on_the_results": {"notes": ["By their coarse meshes of k-points, the list's energies can be several meV off.", "Spins are opposed in all of the Ni1–Ni2 pairs at 3.17 Å and in none of the Co–Ni1 pairs at 3.25 Å.", "This is the lowest state found from 43 collinear starts. The list's distances and energies, per Ni or Co atom, are from rougher runs with fewer k-points, on the structure relaxed from parallel spins. With the full k-points, and relaxed only where that promised a gain, this state lies 5.8 meV per Ni or Co atom below parallel spins. Relaxing this order promised next to no gain, so its structure is the one to which the parallel start relaxed. The list leaves out further states, from −4.9 up.", "The electrons with a U may settle in several states, and this is the lowest that a search found in this cell."]}}